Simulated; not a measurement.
{"formula": "FeCoGaAl", "space_group": "Pmmm", "property": "orbital make-up of the electronic states", "method": {"name": "r²SCAN, with Löwdin's projections of the states", "program": "our DFT code", "known_error": "In our tests on 61 crystals, our DFT code and VASP agreed within 0.05 eV on a centre and 1 point on a share nine times in ten, but another choice of orbitals often changes a share by 10 to 60% of itself, and typically moves a centre by 0.1 eV, or by 0.3 for an early metal's d and 0.7 for a metal's p."}, "notes": ["Our DFT code projects the states on free atoms' orbitals, made orthogonal by Löwdin's method, and our own script averages over energy, so counts and shares are approximate.", "A shell's centre is the mean energy of the middle 80% of its filled states, over all its element's atoms, and its marks are the means around their 10% and 90% points. Its count includes its share of the bonds, so a formally empty shell has one too.", "Energies are from the Fermi level, and states are counted down to −12 eV, or −17 for Ga 4s, Ga 4p and Al 3p. A shell may have gaps between its marks, so its centre is a mean and needn't be a level. Weight in a distant band can pull a mark far out, and the centre too.", "Densities of states are of both spins, and are converged to about 5%, except beside narrow peaks and in dips. Those at the Fermi level are averaged over about 0.1 eV, so beside a steep edge they take in its tail.", "The rest of the states lies in shells that aren't named, such as most elements' outer s, or in no orbital, as between the atoms. Most metals' empty p shells aren't projected on, so their neighbours' counts and shares take in part of that weight.", "The remaining notes are on the crystal's structure and ground state.", "r²SCAN puts the magnetic metals Cr, Fe and Co too low in energy beside many of their compounds, so one that has been made can seem unstable, most of all where that element is among its competing phases.", "r²SCAN can give a metal moments that are too large, or that the real one lacks, and can choose the wrong order."], "values": {"filled_shells": {"Fe 3d": {"electrons_per_atom": 7.0, "centre_eV": -2.12, "lower_mark_eV": -4.3, "upper_mark_eV": -0.5}, "Co 3d": {"electrons_per_atom": 8.0, "centre_eV": -1.97, "lower_mark_eV": -4.0, "upper_mark_eV": -0.8}, "Ga 4s": {"electrons_per_atom": 1.1, "centre_eV": -7.75, "lower_mark_eV": -10.5, "upper_mark_eV": -4.1}, "Ga 4p": {"electrons_per_atom": 2.5, "centre_eV": -4.36, "lower_mark_eV": -8.4, "upper_mark_eV": -1.3}, "Al 3p": {"electrons_per_atom": 2.3, "centre_eV": -4.34, "lower_mark_eV": -8.8, "upper_mark_eV": -1.4}}, "states_at_the_fermi_level_per_eV_per_atom": 0.41, "mean_states_per_eV_per_atom_in_ranges_from_the_fermi_level": {"−1.5 to 0 eV": 1.05, "−0.3 to 0 eV": 0.49, "0 to 0.3 eV": 0.4, "0 to 1.5 eV": 0.5}, "shares_at_the_fermi_level_percent": {"Fe 3d": 59, "Co 3d": 20, "Ga 4p": 8, "Al 3p": 4, "Ga 4s": 1, "the rest": 9}, "states_at_the_fermi_level_per_eV_per_atom_of_its_element": {"Fe 3d": 0.98, "Co 3d": 0.32, "Ga 4s": 0.01, "Ga 4p": 0.13, "Al 3p": 0.071}}, "structure": {"cell": {"a": 2.943, "b": 4.062, "c": 4.007}, "sites": [["Fe", "1a", 0, 0, 0], ["Co", "1g", 0, 0.5, 0.5], ["Ga", "1f", 0.5, 0.5, 0], ["Al", "1d", 0.5, 0, 0.5]], "relaxed_in": "r²SCAN", "starting_structure": "a calculated one from the Alexandria database"}, "ground_state": {"method": "r²SCAN", "program": "our DFT code", "energy_above_hull_meV_per_atom": 119, "magnetic_order": "ferrimagnetic"}, "notes_on_the_results": {"notes": ["Within 1.5 eV of the Fermi level the density of states, per eV and atom and averaged over about 0.1 eV, is highest (1.60) at −1.25 eV. It stays above half of that from −2.33 to −0.53 eV, which reaches beyond those 1.5 eV. Within 1.5 eV of the Fermi level it is lowest (0.40) at +0.25 eV."]}, "run_times": {"this_property": ["Our DFT code, r²SCAN single point with density of states (4 atoms, 972 k-points, 5,632-point k-mesh for the density of states, spin-polarised): 28 s on 16 vCPUs (AMD EPYC)."]}}